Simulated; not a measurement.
{"formula": "CsC10", "space_group": "Im-3", "property": "phonon spectrum", "method": {"name": "harmonic phonons by finite displacements in r²SCAN", "program": "Our DFT code for the forces and phonopy 4.13 for the interpolation, with our own scripts for the force constants and sums", "known_error": "In our tests of r²SCAN, 11 of 136 crystals with a measured structure had an imaginary mode, and in 7 crystals whose lowest mode was at 20i to 73i cm⁻¹, VASP's lay within 9 cm⁻¹ of it."}, "notes": ["The force constants are from frozen waves at 2 distinct wavevectors, on a superlattice that is at least 11 Å across. One further wave was calculated apart, and the interpolation doesn't use it.", "The LO–TO splitting is from Born charges and ε∞ found by perturbation theory in our DFT code with r²SCAN.", "A negative frequency is an imaginary one.", "Wavevectors q are in the reciprocal axes of the conventional cell."], "caution": "Some of these results are doubtful; see the notes after them.", "structure": {"cell": {"a": 11.861}, "sites": [["Cs", "12e", 0.2222, 0, 0.5], ["C", "24g", 0, 0.06, 0.2937], ["C", "48h", 0.0607, 0.2185, 0.1949], ["C", "48h", 0.0984, 0.1206, 0.2559]], "relaxed_in": "r²SCAN", "starting_structure": "a measured one from the Crystallography Open Database"}, "values": {"has_imaginary_modes": null, "highest_frequency_cm-1": 1512, "optical_frequencies_at_gamma_cm-1": [43, 44, 44, 44, 50, 50, 50, 51, 51, 51, 58, 58, 58, 61, 61, 72, 72, 72, 83, 83, 83, 274, 274, 274, 274, 274, 345, 354, 354, 354, 368, 368, 368, 386, 386, 386, 386, 386, 434, 434, 434, 440, 440, 477, 477, 477, 481, 481, 481, 486, 493, 493, 494, 494, 494, 504, 547, 547, 547, 554, 554, 554, 577, 577, 577, 577, 577, 577, 577, 634, 634, 634, 640, 640, 674, 674, 675, 675, 675, 677, 677, 677, 682, 682, 682, 687, 687, 687, 690, 690, 692, 706, 706, 706, 712, 744, 744, 744, 761, 761, 761, 762, 774, 774, 776, 776, 776, 810, 810, 810, 832, 832, 832, 955, 957, 957, 957, 958, 1016, 1016, 1016, 1113, 1113, 1113, 1114, 1114, 1138, 1142, 1142, 1142, 1156, 1156, 1167, 1167, 1167, 1209, 1209, 1209, 1220, 1220, 1220, 1250, 1250, 1250, 1255, 1255, 1301, 1301, 1301, 1334, 1334, 1334, 1334, 1336, 1336, 1336, 1336, 1336, 1342, 1342, 1342, 1345, 1354, 1354, 1354, 1375, 1375, 1375, 1403, 1403, 1408, 1408, 1408, 1437, 1437, 1437, 1437, 1457, 1459, 1459, 1459, 1465, 1465, 1477, 1477, 1477, 1485, 1488, 1488, 1488, 1507, 1507, 1512, 1512, 1512], "frequencies_at_zone_boundary_cm-1": {"H": [43, 43, 43, 45, 45, 45, 46, 46, 46, 51, 51, 53, 53, 53, 58, 58, 58, 68, 74, 74, 74, 83, 83, 83, 270, 270, 270, 279, 279, 351, 354, 354, 354, 364, 364, 364, 385, 385, 385, 385, 385, 437, 437, 437, 442, 442, 481, 481, 481, 481, 481, 481, 484, 488, 488, 492, 492, 492, 500, 547, 547, 547, 555, 555, 555, 577, 577, 577, 577, 580, 580, 580, 635, 635, 635, 641, 641, 675, 675, 675, 675, 675, 675, 675, 675, 682, 682, 682, 687, 687, 687, 690, 690, 694, 702, 702, 702, 706, 747, 747, 747, 761, 761, 761, 762, 773, 773, 773, 778, 778, 810, 810, 810, 832, 832, 832, 956, 956, 956, 956, 961, 1013, 1013, 1013, 1115, 1115, 1115, 1115, 1115, 1137, 1143, 1143, 1143, 1156, 1156, 1167, 1167, 1167, 1209, 1209, 1209, 1221, 1221, 1221, 1249, 1249, 1249, 1254, 1254, 1301, 1301, 1301, 1334, 1334, 1334, 1334, 1334, 1334, 1336, 1336, 1336, 1342, 1342, 1342, 1345, 1353, 1353, 1353, 1378, 1378, 1378, 1404, 1404, 1408, 1408, 1408, 1437, 1437, 1437, 1438, 1456, 1459, 1459, 1459, 1466, 1466, 1477, 1477, 1477, 1485, 1488, 1488, 1488, 1506, 1506, 1511, 1511, 1511]}, "dispersion_cm-1": {"(ζ, 0, 0)": {"ζ = 0": [0, 0, 0, 43, 44, 44, 44, 50, 50, 51, 51, 51, 53, 58, 58, 59, 61, 61, 72, 72, 72, 83, 83, 100, 274, 274, 274, 274, 274, 345, "…", 1477, 1477, 1477, 1485, 1488, 1488, 1488, 1507, 1507, 1512, 1512, 1512], "ζ = 1/2*": [-46, -39, 32, 33, 39, 44, 44, 45, 46, 46, 52, 52, 53, 56, 59, "…", 1499, 1505, 1507, 1510, 1511], "ζ = 1": [43, 43, 43, 45, 45, 45, 46, 46, 46, 51, 51, 53, 53, 53, 58, 58, 58, 68, 74, 74, 74, 83, 83, 83, 270, 270, 270, 279, 279, 351, 354, 354, 354, 364, 364, 364, 385, 385, "…", 1477, 1477, 1477, 1485, 1488, 1488, 1488, 1506, 1506, 1511, 1511, 1511]}, "(ζ, ζ, 0)": {"ζ = 0": [0, 0, 0, 43, 44, 44, 44, 50, 50, 51, 51, 51, 53, 58, 58, 59, 61, 61, 72, 72, 72, 83, 83, 100, 274, 274, 274, 274, 274, 345, "…", 1477, 1477, 1477, 1485, 1488, 1488, 1488, 1507, 1507, 1512, 1512, 1512], "ζ = 1/4*": [-56, -42, -21, 36, 43, 44, 44, 45, 46, 46, 53, 53, 55, 55, 58, "…", 1501, 1505, 1508, 1508, 1511], "ζ = 1/2": [35, 36, 36, 37, 45, 46, 47, 48, 50, 52, 53, 56, 57, 60, 60, "…", 1488, 1506, 1506, 1511, 1512, 1512]}, "(ζ, ζ, ζ)": {"ζ = 0": [0, 0, 0, 43, 44, 44, 44, 50, 50, 51, 51, 51, 53, 58, 58, 59, 61, 61, 72, 72, 72, 83, 83, 100, 274, 274, 274, 274, 274, 345, "…", 1477, 1477, 1477, 1485, 1488, 1488, 1488, 1507, 1507, 1512, 1512, 1512], "ζ = 1/2": [36, 36, 36, 45, 45, 47, 49, 49, 49, 57, 57, 57, 60, 60, 60, 67, 67, 67, 69, 69, 72, 72, 72, 80, 273, 273, 273, 274, 274, 348, 355, 355, 355, 365, 365, 365, "…", 1477, 1477, 1477, 1485, 1488, 1488, 1488, 1506, 1506, 1511, 1511, 1511], "ζ = 1": [43, 43, 43, 45, 45, 45, 46, 46, 46, 51, 51, 53, 53, 53, 58, 58, 58, 68, 74, 74, 74, 83, 83, 83, 270, 270, 270, 279, 279, 351, 354, 354, 354, 364, 364, 364, 385, 385, "…", 1477, 1477, 1477, 1485, 1488, 1488, 1488, 1506, 1506, 1511, 1511, 1511]}}, "density_of_states": {"bin_width_cm-1": 100, "percent_of_modes": [10, 0, 3, 6, 7, 9, 11, 8, 3, 3, 2, 7, 6, 12, 11, 2], "percent_imaginary": 1.4}, "mean_frequency_cm-1": null, "zero_point_energy_meV_per_atom": null, "vibrational_entropy_J_per_K_mol_atoms": null, "isochoric_heat_capacity_J_per_K_mol_atoms": null}, "measured": ["Measured on Cs6C60 (Im-3): highest zone-centre phonon 1480.5 cm⁻¹ (film, highest Raman-active mode, Raman scattering)."], "ground_state": {"method": "r²SCAN", "program": "our DFT code", "energy_above_hull_meV_per_atom": 249, "magnetic_order": "none"}, "notes_on_the_results": {"notes": ["It isn't settled whether any mode is imaginary. Although no mode is imaginary at the wavevectors that were calculated, the interpolation makes 1.4% of the modes between them imaginary, down to 87i cm⁻¹. Calculated directly at N, where it gave 78i, the lowest mode is 35 cm⁻¹. At its other dips, calculated directly, the lowest mode is 36 cm⁻¹ at P. The interpolation dips at q = (2/3, 0, 0) and q = (1/8, 1/8, 0) too, where there is no direct result.", "The optical frequencies at Γ are without the shift of the longitudinal modes, which takes none above the highest.", "The zone's boundary is listed only where a wave doubles the cell. The softest mode there has 100% of its kinetic energy on Cs. Cs moves furthest.", "The sums over the modes don't count as values, since they need every mode to be real, which is in doubt. With every imaginary mode, which is 1.4% of all, taken as a real one of the same size, the sums over the zone give a mean frequency of 813 cm⁻¹, a zero-point energy of 151.3 meV per atom, and at 298 K an entropy of 10.5 and a heat capacity of 10.2 J/(K·mol of atoms). The lowest gap in the spectrum runs from 111 to 253 cm⁻¹.", "The dispersion's lines are in the reciprocal axes of the conventional cell, and run from Γ up to the wave that doubles the primitive cell. A point with * is interpolated, which is least sure for the lowest branches, and can make a real mode imaginary. At ζ = 0 the longitudinal modes have their shift for that direction. Here the interpolation may well make the lowest modes too soft. Only the lowest and the highest modes are listed, and … stands for the rest.", "The remaining notes are on the crystal's structure and ground state.", "At its size, the gap in r²SCAN is typically 20 to 40% too narrow, by our tests, and can be under half the real one."]}, "run_times": {"this_property": ["Our DFT code, r²SCAN single point, 89 runs: from 12 s (66 atoms, 4×4×4 k-mesh) to 7.0 min (264 atoms, 16 k-points) on 16 vCPUs, summing to 2.7 h.", "Our DFT code, r²SCAN DFPT permittivity and Born charges with their ground state (66 atoms, 4×4×4 k-mesh, further k-points of its own for the field's response): 1.8 min on 16 vCPUs (Intel Xeon).", "phonopy, phonon spectrum and thermal properties from given force constants (66 atoms): 11 s on 4 vCPUs (AMD EPYC).", "phonopy, phonon density of states from given force constants (66 atoms): 3 s on 4 vCPUs (AMD EPYC).", "phonopy, phonon dispersion from given force constants (66 atoms): 3 s on 4 vCPUs (AMD EPYC).", "Together these used 44 vCPU-hours."]}}